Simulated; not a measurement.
{"formula": "MgCr5Se8", "space_group": "F-43m", "property": "lattice thermal conductivity", "of": {"temperature_K": 600}, "method": {"name": "the phonons' Boltzmann equation with three-phonon, four-phonon and isotope scattering but none by electrons or spins, and wave-like tunnelling between branches, on forces from r²SCAN", "program": "The DFT code, phono3py 4.13 and FourPhonon 1.3, with our own scripts for the force constants", "known_error": "In our test on six metals, against the lattice's part in published calculations that have the electrons' scattering, three came within 15% and three were about 2 to 4 times too high, and four carbides and nitrides that we checked for their high values were 4 to 9 times too high."}, "notes": ["The crystal is taken as perfectly ordered, and any mixing of its elements on one kind of site, as in a solid solution, would usually lower the conductivity, and greatly if their masses differ widely.", "The conductivity is a mean over directions, for the perfect lattice as it is at 0 K, whether or not that survives to this temperature.", "The force constants were fitted to the forces in 56 randomly displaced supercells, without the long-range forces of Born charges, which need a gap.", "The forces are those of the ferromagnetic state that was calculated, at 0 K. Heat that the spins carry is left out, and so is their scattering of phonons. That scattering would lower the lattice's part, above all where the spins are disordered.", "In r²SCAN the crystal has no gap, or one of under 0.1 eV. Heat that electrons carry, which is most of a good metal's, is left out, and so is their scattering of phonons. In our test, InAs, InSb and black phosphorus, whose calculated gaps are under 0.1 eV, came within 13% of their measured conductivities. Cu, TiC and θ-TaN came within 15% of the lattice's part in published calculations that have that scattering, but W was 4 times as high. Al was about 2 to 3.5 times as high as published even without it. TiN, HfN, TaC and NbC, which were checked for their high values, were 4 to 9 times as high as published lattice parts.", "The strongest bonds set the cubic forces' share, which says little of a loosely held atom.", "The carriers' medians are weighted by the heat that each mode carries, and that of the free path needn't be the product of the other two. These medians follow whichever modes still carry the heat, so more scattering can raise them.", "Branches are counted from the lowest at each wavevector.", "The phonons' mesh has 729 wavevectors, and a listed mode's share of the heat is that of all its equivalent wavevectors together. The modes nearest Γ also stand for the longer waves that the mesh misses, so their shares, and those of the lowest frequencies, depend on the mesh.", "Tunnelling between branches is in the conductivity, and is left out of the shares of the heat and of the medians.", "An element's sites are numbered in the order in which the structure lists them.", "The heat capacity and the diffusivity too are the vibrations' alone.", "The supercells' electrons are smeared by 0.2 eV, which weakens any anomaly that comes from the Fermi surface.", "Wavevectors q are in the reciprocal axes of the conventional cell.", "The remaining notes are on the crystal's structure and ground state.", "Without a U, r²SCAN can turn an insulating sulfide or selenide with moments into a metal, as r²SCAN did GaV₄S₈ in our tests, though most such metals had no gap in HSE06 either.", "r²SCAN can give a metal moments that are too large, or that the real one lacks, and can choose the wrong order.", "r²SCAN's large moments on Cr made several metals' volumes over 5% too large in our tests."], "caution": "Some of these results are doubtful; see the notes after them.", "structure": {"cell": {"a": 10.664}, "sites": [["Mg", "4a", 0, 0, 0], ["Cr", "4c", 0.25, 0.25, 0.25], ["Cr", "16e", 0.6252, 0.6252, 0.6252], ["Se", "16e", 0.3849, 0.3849, 0.3849], ["Se", "16e", 0.8628, 0.8628, 0.8628]], "relaxed_in": "r²SCAN", "starting_structure": "a calculated one from the Alexandria database"}, "values": {"conductivity_W_per_m_K": 2.1, "isotopically_pure_conductivity_W_per_m_K": 2.1, "conductivity_in_100_nm_grains_W_per_m_K": 1.6, "frequency_below_which_heat_is_carried_in_100_nm_grains_cm-1": {"50%": 48, "90%": 119}, "percent_of_heat_by_the_lowest_three_branches_in_100_nm_grains": 73, "lattice_thermal_diffusivity_mm2_per_s": 1.1, "isochoric_heat_capacity_MJ_per_m3_K": 1.88, "heat_carriers": {"median_free_path_nm": 21, "median_speed_km_per_s": 2.3, "median_lifetime_ps": 7.9, "percent_of_heat_capacity_that_carries_half_the_heat": 0.88}, "frequency_below_which_heat_is_carried_cm-1": {"50%": 43, "90%": 105}, "percent_of_heat_by_frequency_cm-1": {"0 to 20": 10, "20 to 40": 38, "40 to 60": 26, "60 to 80": 7, "80 to 100": 8, "100 to 120": 4, "120 to 140": 2, "140 to 160": 1, "over 160": 4}, "percent_of_heat_by_branch": {"1": 19, "2": 32, "3": 29, "4": 2, "5": 3, "6": 4, "7 to 42": 12}, "modes_that_carry_the_most_heat": [{"branch": 3, "at": "q = (1/9, 1/9, 1/9)", "equivalent_wavevectors": 8, "frequency_cm-1": 28, "speed_km_per_s": 4.6, "lifetime_ps": 38, "percent_of_heat": 11.9}, {"branch": 3, "at": "q = (1/3, 1/9, 1/9)", "equivalent_wavevectors": 24, "frequency_cm-1": 49, "speed_km_per_s": 4.0, "lifetime_ps": 7.9, "percent_of_heat": 4.0}, {"branch": 2, "at": "q = (2/9, 2/9, 0)", "equivalent_wavevectors": 12, "frequency_cm-1": 23, "speed_km_per_s": 2.4, "lifetime_ps": 40, "percent_of_heat": 3.8}, {"branch": 2, "at": "q = (2/9, 0, 0)", "equivalent_wavevectors": 6, "frequency_cm-1": 17, "speed_km_per_s": 2.3, "lifetime_ps": 61, "percent_of_heat": 3.5}, {"branch": 1, "at": "q = (2/9, 0, 0)", "equivalent_wavevectors": 6, "frequency_cm-1": 17, "speed_km_per_s": 2.3, "lifetime_ps": 61, "percent_of_heat": 3.5}, {"branch": 3, "at": "q = (2/9, 2/9, 0)", "equivalent_wavevectors": 12, "frequency_cm-1": 43, "speed_km_per_s": 4.0, "lifetime_ps": 11, "percent_of_heat": 3.1}, {"branch": 2, "at": "q = (1/3, 1/9, 1/9)", "equivalent_wavevectors": 24, "frequency_cm-1": 25, "speed_km_per_s": 2.2, "lifetime_ps": 17, "percent_of_heat": 2.7}, {"branch": 3, "at": "q = (2/9, 2/9, 2/9)", "equivalent_wavevectors": 8, "frequency_cm-1": 55, "speed_km_per_s": 4.3, "lifetime_ps": 13, "percent_of_heat": 2.5}], "heat_capacity_weighted_anharmonic_linewidth_percent_of_frequency": 2.6, "cubic_forces_at_classical_thermal_displacements_percent_of_harmonic": 27, "four_phonon_percent_of_heat_carrying_phonons_scattering": 11, "tunnelling_percent_of_conductivity": 12}, "ground_state": {"method": "r²SCAN", "program": "dft", "energy_above_hull_meV_per_atom": 30, "magnetic_order": "ferromagnetic"}, "notes_on_the_results": {"notes": ["Its phonons live so long that scattering by electrons, which is left out, may well dominate. So the conductivity may be several times too high, and fall too fast with temperature.", "The conductivity would be 11% higher without four-phonon scattering, and 4% lower in the relaxation-time approximation.", "Our own correction for the longest sound waves, which phono3py's mesh samples poorly, gives 11% of the conductivity.", "The grains' walls are taken to scatter every phonon. The conductivity in grains includes 0.24 W/(m K) of tunnelling, which was calculated again with the walls' scattering added to the modes' widths.", "Tunnelling isn't calculated again for the mean values without four-phonon scattering and with one isotope of each element, but is held at 0.24 W/(m K).", "By the fitted force constants, the lowest optical mode at Γ is 90 cm⁻¹, with 74% of its kinetic energy on Se (41% on Se2 and 32% on Se1) and 26% on Cr (26% on Cr2); and the lowest mode of the waves that double the cell, at L, is 35 cm⁻¹, moving the atoms mostly across the wavevector, with 75% of its kinetic energy on Se (40% on Se1 and 35% on Se2) and 23% on Cr (22% on Cr2). Under 40 cm⁻¹ the fit can be off by tens of cm⁻¹, and can hide a weak instability. A mode can be low because its atoms are heavy, so these shares needn't show which atom is held most loosely. But a separate calculation by frozen waves gave 12 cm⁻¹ for the lowest mode of the waves that double the cell. So at least one of the two calculations is off there, and the conductivity may be too.", "In its harmonic spectrum, by frozen waves, a mode at Γ or on the zone's boundary is too soft, beside the calculation's noise, to be sure of its frequency or that it's real.", "The remaining notes are on the crystal's structure and ground state.", "The gap depends on the magnetic order: on the k-points of the final runs in r²SCAN, an order with opposed spins at +12.7 meV per Cr has a gap of about 0.5 eV, where the given order has none.", "The Cr ions lie on a symmetry axis and, by a rough count from the net moment, may have their d level partly filled, and no run started from a Jahn–Teller distortion that alternates from ion to ion. So r²SCAN could have missed a gap that needs such a distortion, or an order of the orbitals or charges.", "The ground state's Fermi level lies about 0.3 eV below a gap of about 0.3 eV, with 1 hole between them for every 14 atoms."]}, "run_times": {"this_property": ["Drawing of randomly displaced supercells: 1 s on 4 vCPUs (Intel Xeon).", "r²SCAN single point, 60 runs (spin-polarised): from 57 s (42 atoms, 24 k-points) to 4.3 min (70 atoms, 30 k-points) on 16 vCPUs (AMD EPYC), summing to 1.8 h.", "phono3py and FourPhonon, phonon Boltzmann transport with three-phonon scattering and randomly sampled four-phonon processes, after a fit of force constants to given forces (14 atoms, 729 three-phonon q-points): 87 s on 16 vCPUs (AMD EPYC).", "Together these used 30 vCPU-hours."]}}